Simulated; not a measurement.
{"formula": "ScRhO3", "space_group": "P2_1/c", "property": "orbital make-up of the electronic states", "method": {"name": "r²SCAN, with Löwdin's projections of the states", "program": "our DFT code", "known_error": "In our tests on 61 crystals, our DFT code and VASP agreed within 0.05 eV on a centre and 1 point on a share nine times in ten, but another choice of orbitals often changes a share by 10 to 60% of itself, and typically moves a centre by 0.1 eV, or by 0.3 for an early metal's d and 0.7 for a metal's p."}, "notes": ["Our DFT code projects the states on free atoms' orbitals, made orthogonal by Löwdin's method, and our own script averages over energy, so counts and shares are approximate.", "A shell's centre is the mean energy of the middle 80% of its filled states, over all its element's atoms, and its marks are the means around their 10% and 90% points. Its count includes its share of the bonds, so a formally empty shell has one too.", "What a shell has below the lowest energy that is counted, as in the 2s bands of N, O and F, is left out, so its count can be short.", "Energies are from the valence-band top, and states are counted down to −12 eV. A shell may have gaps between its marks, so its centre is a mean and needn't be a level. Weight in a distant band can pull a mark far out, and the centre too.", "The shares of the highest filled and the lowest empty state are means over any states that are degenerate with them. Those within 0.3 eV can differ, since a flatter band nearby can outweigh that state.", "The rest of the states lies in shells that aren't named, such as most elements' outer s, or in no orbital, as between the atoms. Most metals' empty p shells aren't projected on, so their neighbours' counts and shares take in part of that weight.", "The d shell of Sc is wide enough to take in part of the neighbours' states, so its weight in the filled states can be too high.", "The remaining notes are on the crystal's structure and ground state.", "In our tests on compounds of Rh, Ir, Pd, Pt or Au with oxygen or a halogen, the gap in r²SCAN was typically 30 to 50% narrower than HSE06's, which may itself be too wide."], "values": {"filled_shells": {"Sc 3d": {"electrons_per_atom": 1.2, "centre_eV": -4.37, "lower_mark_eV": -6.5, "upper_mark_eV": -1.4}, "Rh 4d": {"electrons_per_atom": 7.3, "centre_eV": -2.63, "lower_mark_eV": -6.4, "upper_mark_eV": -0.4}, "O 2p": {"electrons_per_atom": 4.9, "centre_eV": -4.29, "lower_mark_eV": -6.5, "upper_mark_eV": -1.7}}, "shares_within_0.3_eV_of_the_valence_band_top_percent": {"Rh 4d": 64, "O 2p": 31, "Sc 3d": 3, "the rest": 2}, "shares_within_0.3_eV_of_the_conduction_band_bottom_percent": {"Rh 4d": 61, "O 2p": 25, "Sc 3d": 5, "the rest": 9}, "shares_of_the_highest_filled_state_percent": {"Rh 4d": 58, "O 2p": 38, "Sc 3d": 2, "the rest": 2}, "shares_of_the_lowest_empty_state_percent": {"Rh 4d": 63, "O 2p": 24, "Sc 3d": 4, "the rest": 9}}, "structure": {"cell": {"a": 7.466, "b": 7.45, "c": 10.293, "beta": 133.11}, "sites": [["Sc", "4e", 0.0639, 0.2342, 0.2891], ["Sc", "4e", 0.432, 0.7409, 0.7252], ["Rh", "2a", 0, 0, 0], ["Rh", "2b", 0.5, 0, 0], ["Rh", "2c", 0, 0, 0.5], ["Rh", "2d", 0.5, 0, 0.5], ["O", "4e", 0.0734, 0.7483, 0.9643], ["O", "4e", 0.1471, 0.5452, 0.7535], ["O", "4e", 0.2139, 0.5985, 0.2535], ["O", "4e", 0.2923, 0.1009, 0.5456], ["O", "4e", 0.3484, 0.0361, 0.1081], ["O", "4e", 0.4251, 0.25, 0.3899]], "relaxed_in": "r²SCAN", "starting_structure": "a calculated one from the Materials Project"}, "ground_state": {"method": "r²SCAN", "program": "our DFT code", "energy_above_hull_meV_per_atom": 2, "magnetic_order": "none"}, "notes_on_the_results": {"notes": ["The remaining notes are on the crystal's structure and ground state.", "An estimate puts this formula's other structure higher. It rests on a stored DFT result in our DFT code's r²SCAN+rVV10, shifted by a fit to the scale of our DFT code's r²SCAN. Only the shift depends on a structure that a learned potential relaxed."]}, "run_times": {"this_property": ["Our DFT code, r²SCAN single point with density of states (40 atoms, 4×4×4 k-mesh, 8×8×8 k-mesh for the density of states): 1.8 min on 16 vCPUs (AMD EPYC)."]}}